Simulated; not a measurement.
{"formula": "Pt5Cu2Si", "space_group": "Pbam", "property": "Bader charges", "method": {"name": "r²SCAN, with Bader's analysis of the density", "program": "our DFT code", "known_error": "In our tests on over 100 crystals, our DFT code's and VASP's mean charges of an element differed by 0.01 e in the median, and by about 0.3 e at most, in perchlorates, where our DFT code's match a calculation with all the electrons."}, "notes": ["Sites are numbered by element in the order of the structure's list, and are given only where an element's atoms differ by 0.05 e or more.", "A Bader charge is not an oxidation state: in a salt it's usually smaller, and in an alloy it also counts how the atoms share the space.", "Our own script averages the atoms' charges, and gives any maximum of the density on a bond between two like atoms of a non-metal or metalloid to those atoms.", "Electrons between the atoms, as in an electride, count as an atom's unless the density has a maximum there.", "The values leave out spin–orbit coupling."], "values": {"mean_charges_e": {"Pt": -0.49, "Cu": 0.45, "Si": 1.53}, "charges_of_unlike_sites_e": {"Pt1": -0.39, "Pt2": -0.46, "Pt3": -0.56}, "mean_basin_volumes_Å3": {"Pt": 16.9, "Cu": 9.8, "Si": 8.0}}, "structure": {"cell": {"a": 5.361, "b": 10.35, "c": 4.029}, "sites": [["Pt", "2a", 0, 0, 0], ["Pt", "4g", 0.0807, 0.2692, 0], ["Pt", "4h", 0.1845, 0.6013, 0.5], ["Cu", "4h", 0.1663, 0.8576, 0.5], ["Si", "2c", 0, 0.5, 0]], "relaxed_in": "r²SCAN", "starting_structure": "a calculated one from the Alexandria database"}, "ground_state": {"method": "r²SCAN", "program": "our DFT code", "energy_above_hull_meV_per_atom": 34, "magnetic_order": "none"}, "run_times": {"this_property": ["Our DFT code, r²SCAN single point with Bader charges (16 atoms, 400 k-points): 26 s on 16 vCPUs (AMD EPYC)."]}}